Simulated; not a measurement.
{"material": "Pm-3m SmRh(111) on P6₃/mmc Co(0001)", "family": "joints between two conductors", "design": {"substrate": "Co", "film": "SmRh", "fit": 1}, "method": "One abrupt interface between two stoichiometric slabs in vacuum, at 0 K, with the film strained to the substrate. Indices are on the axes of each space group's standard setting. Each crystal was relaxed beforehand in r²SCAN+rVV10 in VASP. The learned potential PET-MAD ranked its faces and endings, and with D3 chose the arrangement, and but for magnetic metals and some other magnets set the film's thinning and inner displacements and each slab's far face, which DFT holds as they are. r²SCAN+rVV10 in our DFT code (PAW, 480 eV, dipole correction) relaxed up to 6 Å on each side of the interface, and the same atoms of each slab alone, for up to three pairs of endings. The values are those of the pair with the highest work of separation less the cost of its two cuts, which is the potential's less what the bare slabs gain in DFT.", "check_against_measurements": {"summary": "The works were compared with published values for 30 pairs. The 6 pairs of solid elements, whose values rest on estimated surface energies, were 0.27 J/m² off (root mean square), but the 24 of a metal on a carbide, nitride or boride, mostly measured as liquid drops and then raised by 28% (the median by which the solid metals' calculated surface energies exceed their liquids' measured surface tensions), were 1.3 J/m² too high on average, and their differences hardly beat predicting none (1.15 against 1.26 J/m²). The work functions of 41 faces, nearly all of elements, were 0.31 eV off, and 0.11 eV too low on average. Works between other compounds, and the distance, are unchecked. About a fifth of the library was added after this comparison: most of its magnets, ordered alloys and semimetals, every crystal of over 24 atoms, and those with Pr, Nd or a noble gas.", "properties": {"work of separation": {"bar": "missed, with an error in a change of 1.18 J/m², against a bar of 0.45 and 1.44 for predicting no change", "least_change_taken_as_resolved": "1.45 J/m²"}, "contact potential": {"bar": "missed, with an error in a change of 0.41 eV, against a bar of 0.30 and 0.82 for predicting no change", "least_change_taken_as_resolved": "0.45 eV"}}}, "known_limit": "Where our DFT code holds a lanthanide's 4f shell in the core, it uses pslibrary's PAW files with an added f projector. That projector was set by agreement with VASP, so a repeat in VASP isn't wholly independent.", "warnings": ["The 4f electrons of Sm are held in the core, as for a trivalent atom, by pslibrary's PAW files with an added f projector that was set by agreement with VASP.", "Nothing tests how far the two crystals would react in time, or whether this interface could be grown. Other faces, endings or oxygen contents can give very different values."], "substrate": {"formula": "Co", "space_group": "P6_3/mmc", "lattice_lengths_A": [2.466, 2.466, 4.003], "face": "(0001)", "cells_in_the_ending": 1, "outer_planes_before_relaxing": "Co, Co at 2.0 Å", "bare_work_function_eV": 5.08}, "film": {"formula": "SmRh", "space_group": "Pm-3m", "lattice_lengths_A": [3.468, 3.468, 3.468], "face": "(111)", "cells_in_the_ending": 1, "outer_planes_before_relaxing": "Rh, Sm at 1.0 Å, Rh at 2.0 Å", "on_the_relaxed_bare_face": "each element's outermost atom lies at a depth of 0.0 Å for Rh and 0.3 Å for Sm", "note": "The lattice lengths are the unstrained crystal's, and the bare levels the strained film's.", "bare_work_function_eV": 3.81}, "fit": "1 cell of SmRh(111) on 4 of Co(0001), with [1-10] along [11-20], in 21.1 Å² and 36 atoms; the film is strained by +0.6% and +0.6% in the plane and −0.4% along its normal", "values": {"work_of_separation_J_per_m2": 3.36, "shortest_distance_across_A": 2.53, "contact_potential_eV": -1.27}, "standard_errors": {}, "definitions": {"work_of_separation_J_per_m2": "The energy to part the interface into two relaxed slabs, with the film still strained.", "shortest_distance_across_A": "The shortest distance between an atom of the substrate and one of the film.", "contact_potential_eV": "The film's work function less the substrate's, on the bare faces that join."}, "search": ["the learned potential PET-MAD, with D3's dispersion, relaxed 32 placings of 2 pairs of endings, and has a work of separation of 3.86 J/m² for this one", "Co ends, before relaxing and in one cell of its face, in Co, Co at 2.0 Å", "SmRh ends, before relaxing and in one cell of its face, in Rh, Sm at 1.0 Å, Rh at 2.0 Å", "the potential has no spin, and was given Ni in place of Co and Y in place of Sm", "in the search, ferromagnetic Co kept its bulk's structure throughout"], "other_endings": ["in the same DFT with SmRh ending in Sm, Rh at 1.0 Å, Sm at 2.0 Å, which ranks 1.18 J/m² behind: contact potential −2.47 eV and work of separation 2.19 J/m², with a bare work function of 2.61 eV for SmRh and Rh–Co nearest across (its joined cell's furthest atom, of Rh, moved 0.80 Å)"], "bonding": "shortest distance across 2.53 Å (Rh–Co, the film's atom first); contacts within 1.17 times their covalent radii and 0.7 Å of both atoms' shortest: Rh–Co 19.0 per nm² at 2.53–3.05 Å, Sm–Co 28.5 per nm² at 2.97–3.48 Å", "structure": {"cell_A": [[4.933, 0.0, 0.0], [-2.466, 4.272, 0.0], [0.0, 0.0, 35.84]], "symbols": "Co Co Co Co Co Co Co Co Co Co Co Co Co Co Co Co Co Co Co Co Co Co Co Co Sm Rh Sm Rh Sm Rh Sm Rh Sm Rh Sm Rh", "substrate_atoms": 24, "positions_from_the_learned_potential_A": [[-0.0, 1.42, 6.84], [1.23, 0.71, 8.84], [-0.0, 1.42, 10.84], [1.23, 0.71, 12.85], [-0.0, 1.42, 14.85], [1.23, 0.71, 16.85], [-1.23, 3.56, 6.84], [-0.0, 2.85, 8.84], [-1.23, 3.56, 10.84], [-0.0, 2.85, 12.85], [-1.23, 3.56, 14.85], [-0.0, 2.85, 16.85], [2.47, 1.42, 6.84], [3.7, 0.71, 8.84], [2.47, 1.42, 10.84], [3.7, 0.71, 12.85], [2.47, 1.42, 14.85], [3.7, 0.71, 16.85], [1.23, 3.56, 6.84], [2.47, 2.85, 8.84], [1.23, 3.56, 10.84], [2.47, 2.85, 12.85], [1.23, 3.56, 14.85], [2.47, 2.85, 16.85], [1.24, 0.71, 29.0], [1.23, 3.55, 28.0], [3.7, 2.13, 27.12], [1.24, 0.7, 26.25], [1.24, 3.55, 25.2], [3.7, 2.13, 24.3], [1.24, 0.7, 23.28], [1.23, 3.55, 22.34], [3.7, 2.13, 21.43], [1.23, 0.71, 20.46], [1.23, 3.55, 19.31], [3.7, 2.13, 18.86]], "relaxed_positions_A": [[0.0, 1.42, 6.84], [1.23, 0.71, 8.84], [0.0, 1.42, 10.84], [1.24, 0.71, 12.79], [0.01, 1.42, 14.87], [1.23, 0.71, 17.36], [-1.23, 3.56, 6.84], [0.0, 2.85, 8.84], [-1.23, 3.56, 10.84], [0.0, 2.84, 12.82], [-1.24, 3.6, 14.88], [0.01, 2.86, 16.74], [2.47, 1.42, 6.84], [3.7, 0.71, 8.84], [2.47, 1.42, 10.84], [3.71, 0.71, 12.82], [2.43, 1.41, 14.88], [3.7, 0.7, 16.74], [1.23, 3.56, 6.84], [2.47, 2.85, 8.84], [1.23, 3.56, 10.84], [2.48, 2.84, 12.82], [1.22, 3.56, 14.79], [2.45, 2.86, 16.75], [1.24, 0.71, 29.18], [1.24, 3.55, 28.19], [3.71, 2.13, 27.31], [1.24, 0.7, 26.44], [1.24, 3.55, 25.39], [3.71, 2.13, 24.48], [1.23, 0.71, 23.39], [1.24, 3.56, 22.43], [3.7, 2.13, 21.49], [1.24, 0.71, 20.42], [1.24, 3.56, 19.36], [3.71, 2.13, 18.83]], "largest_force_eV_per_A": 0.049}, "run_times": ["structure search with the learned potential PET-MAD and D3 (36 atoms): 94 s on 16 vCPUs (AMD EPYC).", "r²SCAN+rVV10 relaxation of a slab in our DFT code, 5 runs (12 to 36 atoms): 23 to 554 s each on 16 vCPUs (AMD EPYC, Intel Xeon).", "r²SCAN+rVV10 single point of a slab in our DFT code, 5 runs (12 to 36 atoms): 15 to 217 s each on 16 vCPUs (AMD EPYC)."]}